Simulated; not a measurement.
{"formula": "Zr3NiSi2", "space_group": "Pnma", "property": "electric field gradients and quadrupole couplings", "method": {"name": "r²SCAN", "program": "our DFT code", "known_error": "In our tests on 74 crystals, 83 quadrupole couplings of various elements lay typically 10% from the measured ones, and within 25% four times in five, though small ones can be far off."}, "notes": ["The gradients are for atoms at rest. Vzz is the tensor's principal value of largest size. A coupling is the size of eQVzz/h, for the isotope's tabulated quadrupole moment Q (Stone, IAEA, INDC(NDS)-0833, 2021). A site's number counts its element's sites in the structure's order.", "The gradient at Ni is less sure than the known error says. In our repeats of gradients over 0.3 × 10²¹ V/m² that passed our other checks, our DFT code's and VASP's sizes differed by over a quarter at 17 of 48 sites of Ni and 12 of 44 of Ir, against 4% of all others."], "structure": {"cell": {"a": 10.643, "b": 3.845, "c": 10.409}, "sites": [["Zr", "4c", 0.0479, 0.25, 0.1214], ["Zr", "4c", 0.206, 0.25, 0.8078], ["Zr", "4c", 0.3788, 0.25, 0.067], ["Ni", "4c", 0.137, 0.25, 0.3629], ["Si", "4c", 0.307, 0.25, 0.5054], ["Si", "4c", 0.4746, 0.25, 0.8145]], "relaxed_in": "r²SCAN", "starting_structure": "a calculated one from the Alexandria database"}, "values": {"sites": {"Zr1": {"Vzz_1e21_V_per_m2": -3.13, "asymmetry": 0.15, "isotope": "91Zr", "quadrupole_coupling_size_MHz": 13.3, "highest_NQR_line_MHz": 3.98}, "Zr2": {"Vzz_1e21_V_per_m2": 6.86, "asymmetry": 0.44, "isotope": "91Zr", "quadrupole_coupling_size_MHz": 29.2, "highest_NQR_line_MHz": 8.46}, "Zr3": {"Vzz_1e21_V_per_m2": -4.56, "asymmetry": 0.19, "isotope": "91Zr", "quadrupole_coupling_size_MHz": 19.4, "highest_NQR_line_MHz": 5.78}, "Ni": {"Vzz_1e21_V_per_m2": 2.89, "asymmetry": 0.07, "Vzz_axis": "at 74° to its shortest bond (to Si)", "isotope": "61Ni", "quadrupole_coupling_size_MHz": 11.3, "highest_NQR_line_MHz": 5.66}, "Si1": {"Vzz_1e21_V_per_m2": 1.8, "asymmetry": 0.08}, "Si2": {"Vzz_1e21_V_per_m2": 0.94, "asymmetry": 0.43}}}, "ground_state": {"method": "r²SCAN", "program": "our DFT code", "energy_above_hull_meV_per_atom": 38, "magnetic_order": "none"}, "notes_on_the_results": {"notes": ["Among the atoms of Ni, Vzz lies along 2 different directions.", "By Löwdin's projections, Ni's d orbitals hold 8.81 electrons, and dxy + dx²−y² − (dxz + dyz)/2 − dz² is −0.02, with z along the axis of Vzz. These counts move charge from anions to cations, so they compare only between sites with like neighbours, and to about 0.03 electron. A positive imbalance makes Vzz more positive, but uneven p orbitals, which aren't counted, often outweigh it.", "At Zr1, Zr2, Zr3, Si1 and Si2, a coarser mesh of k-points may change the gradient by up to a quarter, or by 0.04 × 10²¹ V/m² where it is small."]}, "run_times": {"this_property": ["Our DFT code, r²SCAN single point with electric field gradients, 2 runs (24 atoms): 22 s (224 k-points) and 35 s (450 k-points) on 16 vCPUs (AMD EPYC).", "Our DFT code, r²SCAN single point (24 atoms, 224 k-points): 37 s on 16 vCPUs (AMD EPYC).", "Together these used 25 vCPU-minutes."]}}